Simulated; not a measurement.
{"formula": "K11LiMn4O16", "space_group": "I-42m", "property": "band gap and magnetic moments under pressure", "method": {"name": "r²SCAN+U (U = 1.7 eV on Mn), from cells of slightly less and more volume with the shape and atoms relaxed, at 0 K", "program": "dft", "known_error": "In our tests of r²SCAN on nine mostly stiff crystals without moments, the gap's dE/d ln V was on average 1.0 eV from the measured one and its dE/dP 7 meV per GPa, though a soft crystal's error per GPa can be many times that, and those tests say nothing of a magnet's slopes."}, "notes": ["The remaining notes are on the crystal's structure and ground state.", "In our tests on oxides, the gap in r²SCAN with a U missed measured ones by 0.5 eV on average, and was about as often too wide as too narrow.", "r²SCAN+U can choose the wrong magnetic order, or give one to a crystal that really has none."], "caution": "Some of these results are doubtful; see the notes after them.", "values": {"gap_slope_with_pressure_meV_per_GPa": -2.2, "gap_slope_with_log_volume_eV": 0.09, "least_direct_gap_slope_with_log_volume_eV": 0.03, "log_moment_slope_with_log_volume": 0.1, "hydrostatic_bulk_modulus_GPa": 41.0}, "structure": {"cell": {"a": 7.876, "c": 17.187}, "sites": [["K", "2a", 0, 0, 0], ["K", "4c", 0, 0.5, 0], ["K", "4d", 0, 0.5, 0.25], ["K", "4e", 0, 0, 0.2123], ["K", "8i", 0.197, 0.197, 0.3776], ["Li", "2b", 0, 0, 0.5], ["Mn", "8i", 0.2415, 0.2415, 0.1254], ["O", "8i", 0.1428, 0.1428, 0.5612], ["O", "8i", 0.21, 0.21, 0.7189], ["O", "16j", 0.0315, 0.2769, 0.1129]], "relaxed_in": "r²SCAN+U (U = 1.7 eV on Mn)", "starting_structure": "a measured one from the Crystallography Open Database"}, "ground_state": {"method": "r²SCAN+U", "program": "dft", "energy_above_hull_meV_per_atom": 7, "band_gap_eV": 2.33, "magnetic_order": "antiferromagnetic", "kind_of_order_is_decided_in_this_method": false}, "notes_on_the_results": {"notes": ["With 2% less and more volume (steps of 0.02 in ln V), and the shape and atoms relaxed, in the same magnetic order, the pressure changes by +0.86 and −0.78 GPa, which is a bulk modulus of 41.0 GPa. Each 1% of volume changes a by 0.28% and c by 0.44%.", "The r²SCAN+U gap changes by −3 meV when squeezed and by +1 meV when stretched, so dE/d ln V is 0.09 eV and dE/dP is −2.2 meV per GPa. The two sides differ, so that slope is rough.", "The least direct gap changes by −1 meV when squeezed and by 0 meV when stretched, so its dE/d ln V is 0.03 eV and its dE/dP is −0.6 meV per GPa.", "The integral of the spin density's size, which is 0.29 μB per atom, changes by −0.19% when squeezed and by +0.19% when stretched, so d ln m/d ln V is 0.10.", "Its elastic constants didn't settle whether the structure is mechanically stable, and these results are for it with its symmetry kept.", "A slope of under 1 eV in the volume is within the method's error, so even its sign is unsure.", "The remaining notes are on the crystal's structure and ground state.", "The magnetic order is undecided, since the lowest states are too close to rank with confidence.", "The gap depends on the order: in r²SCAN+U and on the same k-points, another state, with a net moment of 4.0 μB per formula unit, has a gap that is 0.13 eV narrower."]}, "run_times": {"this_property": ["r²SCAN+U relaxation in a fixed cell, 8 runs (32 atoms, 75 k-points, spin-polarised): from 76 s (3 steps) to 4.8 min (5 steps) on 16 vCPUs, summing to 29 min.", "r²SCAN+U single point with band energies, 3 runs (32 atoms, 75 k-points, spin-polarised): from 85 s (bands at 28 k-points) to 2.4 min (bands at 36 k-points) on 16 vCPUs (Intel Xeon), summing to 6.1 min.", "Together these used 9.4 vCPU-hours."]}}